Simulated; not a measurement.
{"formula": "CrFeAlB2", "space_group": "Amm2", "property": "electric field gradients and quadrupole couplings", "method": {"name": "r²SCAN", "program": "dft", "known_error": "In our tests on 74 crystals, none a known magnet or with a U, 83 quadrupole couplings lay typically 10% from the measured ones, but small ones can be far off, and in four salts with nearly degenerate d orbitals Fe's Mössbauer splittings were mostly 1.6 to 3 times too large."}, "notes": ["The gradients are for atoms at rest. Vzz is the tensor's principal value of largest size. A coupling is the size of eQVzz/h, for the isotope's tabulated quadrupole moment Q (Stone, IAEA, INDC(NDS)-0833, 2021). A site's number counts its element's sites in the structure's order.", "The gradients are those of the magnetic state, whose order, uneven filling of the orbitals or slight distortion can give a site a gradient or an asymmetry that the structure's symmetry forbids. Where it makes a site's atoms differ, the largest is given. An NQR line leaves out the hyperfine field of that order, which would split it.", "The remaining notes are on the crystal's structure and ground state.", "r²SCAN puts the magnetic metals Cr, Fe and Co too low in energy beside many of their compounds, so one that has been made can seem unstable, most of all where that element is among its competing phases.", "r²SCAN can give a metal moments that are too large, or that the real one lacks, and can choose the wrong order."], "caution": "Some of these results are doubtful; see the notes after them.", "values": {"sites": {"Cr": {"Vzz_1e21_V_per_m2": -2.59, "asymmetry": 0.83, "isotope": "53Cr", "quadrupole_coupling_size_MHz": 9.4, "highest_NQR_line_MHz": 5.21}, "Fe": {"Vzz_1e21_V_per_m2": -1.04, "asymmetry": 0.67}, "Al": {"Vzz_1e21_V_per_m2": -0.99, "asymmetry": 0.49, "Vzz_axis": "along c (towards a neighbouring B)", "isotope": "27Al", "quadrupole_coupling_size_MHz": 3.49, "highest_NQR_line_MHz": 1.0}, "B1": {"Vzz_1e21_V_per_m2": 0.7, "asymmetry": 0.31, "isotope": "11B", "quadrupole_coupling_size_MHz": 0.691, "highest_NQR_line_MHz": 0.351}, "B2": {"Vzz_1e21_V_per_m2": 0.21, "asymmetry": 0.59, "isotope": "11B", "quadrupole_coupling_size_MHz": 0.204, "highest_NQR_line_MHz": 0.108}}}, "structure": {"cell": {"a": 2.926, "b": 2.884, "c": 10.928}, "sites": [["Cr", "2a", 0, 0, 0], ["Fe", "2a", 0, 0, 0.2969], ["Al", "2b", 0.5, 0, 0.6506], ["B", "2b", 0.5, 0, 0.4446], ["B", "2b", 0.5, 0, 0.8553]], "relaxed_in": "r²SCAN", "starting_structure": "a calculated one from the Open Quantum Materials Database"}, "ground_state": {"method": "r²SCAN", "program": "dft", "energy_above_hull_meV_per_atom": 16, "magnetic_order": "ferrimagnetic"}, "notes_on_the_results": {"notes": ["By Löwdin's projections, Al's p orbital along the axis of Vzz holds 0.68 electrons, and the two across it 0.77 each on average. These counts move charge from anions to cations, so they compare only between sites with like neighbours, and to about 0.03 electron. In our tests an imbalance of under 0.2 electron followed the gradient poorly.", "At Cr, Fe, B1 and B2, a coarser mesh of k-points may change the gradient by up to a quarter, or by 0.04 × 10²¹ V/m² where it is small.", "Where the asymmetry is near 1, Vzz's sign and axis say little."]}, "run_times": {"this_property": ["r²SCAN single point with electric field gradients, 2 runs (5 atoms, spin-polarised): 44 s (3,960 k-points) and 76 s (8,400 k-points) on 16 vCPUs (AMD EPYC).", "r²SCAN single point (5 atoms, 2,160 k-points, spin-polarised): 1.9 min on 4 vCPUs (AMD EPYC).", "Together these used 39 vCPU-minutes."]}}